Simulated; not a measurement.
{"material": "amorphous SiO₂/largely crystalline HfO₂ with an oxide layer of 75% Ac and 25% Pb", "family": "dipole layers between amorphous silica and largely crystalline hafnia", "design": {"dopant": "Pb", "codopant": "Ac", "share": 75}, "added_cations_1e14_per_cm2": {"Ac": 5.44, "Pb": 1.81}, "method": "Learned potentials made this structure. NEP89 quenched the two films, and PET-MAD relaxed them, and then, with every mass set to 25 u, melted the middle of the stack at 5000 K, held it at 3200 K for 4.5 ps, cooled it to 1400 K in 9 ps and then to 100 K, and relaxed it. r²SCAN at 500 eV (PAW, Γ point, dipole correction) then relaxed it for up to 12 steps, towards 0.12 eV/Å. Atoms tagged 0 stayed where the potentials put them, and those tagged 2 moved as one body. The undoped stacks' and crystalline oxides' values were calculated beforehand in the DFT code, with the same PAW files. A threshold shift is the vacuum step of a blank, which is the same stack with a layer of HfO₂, less this stack's.", "check_against_measurements": "This method missed its check: for six elements, differences between mean shifts were 0.32 V off, where 0.25 was allowed and predicting no change gives 0.44. That supports a large change's direction, and not its size. The other quantities are unchecked. No measured shift was compared for Ac. No measured shift was compared for Pb.", "limits": "There is no silicon channel, gate metal or fixed charge, and the layer was put at the interface by hand. The potentials have no explicit long-range electrostatics. PET-MAD's energies favour large dipoles more than r²SCAN's do, so it probably exaggerates differences between layers. The slab's free faces can set its gap. The melt's height is fixed by an assumed volume for each oxide, which the added thickness mostly repeats.", "note": "This is one small glass. Its step scatters from glass to glass by 0.6 to 1.2 V, depending on the layer, so only the mean of many is a prediction. A state's shares are as the DFT code divides it among the atoms, and another division would give other shares.", "zero_of_the_shifts": "The blank only adds HfO₂ to HfO₂, which should shift nothing, yet its vacuum step lies 0.26 ± 0.05 V from that of the stack with no layer, for an unknown cause. So the zero of these shifts is unsure by about that much, and those from the blank were mostly more negative than the measured ones.", "threshold_shift_of_all_cells_V": {"mean": -0.815, "standard_error": 0.072, "cells": 127, "mean_from_the_stack_with_no_layer": -0.549}, "r2SCAN": {"vacuum_step_hafnia_less_silica_eV": -1.017, "slab_gap_eV": 3.923, "highest_filled_state_shares": {"O": 0.77, "Si": 0.0, "Hf": 0.03, "Ac": 0.02, "Pb": 0.18}, "lowest_empty_state_shares": {"O": 0.42, "Si": 0.0, "Hf": 0.33, "Ac": 0.06, "Pb": 0.19}, "threshold_shift_V": -0.508, "largest_force_left_eV_per_angstrom": 0.1, "dopants": {"Ac": {"effective_coordination_number": 5.52, "oxygen_bond_angstrom": 2.505, "share_of_its_oxygens_on_Si": 0.42, "share_of_its_oxygens_on_Hf": 0.54}, "Pb": {"effective_coordination_number": 3.16, "oxygen_bond_angstrom": 2.312, "share_of_its_oxygens_on_Si": 0.0, "share_of_its_oxygens_on_Hf": 1.0}}, "Si_O_Si_bridges": 44, "oxygens_on_one_Si": 8, "O_O_bonds": 0}, "structure_from_the_learned_potentials": {"cell_angstrom": [10.5, 10.5, 30.0], "elements": "O Si Si O O O Si O O O O Si O Si Si O Si Si O O O Si Si O O O O O O O O O Si O O O Si Si O O O Si O O O O Si O Si O Si O O O O Si O O Si Si O O Si Si O O Si O Si O O O Hf O O Hf O O Hf O O O Hf Hf Hf O O Hf O O Hf O O Hf O O O Hf O O O O O O Hf Hf O O O O O O O O O O O Hf Hf O O O O O O Hf Hf O O Hf O O Hf Hf Hf O O O O Hf O Hf Hf Hf Ac O O O Pb O O O Ac O O Ac Ac Ac O O O Pb Ac", "tags": "1101111001111010111110111011011110010100000000110000011001111100100100001221221122211221221112221111111221112112122212211121221222112222211112211111111111111111111", "positions_angstrom": [[0.305, 2.704, 12.225], [1.734, 8.052, 9.494], [0.545, 3.571, 8.905], [9.025, 0.67, 12.848], [0.432, 7.453, 10.21], [8.214, 3.1, 12.192], [4.423, 1.838, 11.533], [4.433, 6.752, 5.318], [5.133, 9.379, 5.814], [9.223, 9.529, 10.8], [4.898, 5.584, 9.584], [10.055, 6.134, 10.58], [4.15, 7.216, 13.06], [8.955, 9.348, 6.954], [0.327, 8.158, 14.652], [5.259, 4.156, 5.374], [8.992, 9.501, 12.429], [3.098, 7.932, 14.022], [1.502, 0.585, 11.557], [4.928, 1.481, 10.052], [0.027, 4.687, 9.977], [8.358, 6.497, 8.208], [2.674, 9.999, 11.817], [5.605, 2.727, 12.216], [3.048, 2.717, 11.673], [4.256, 7.725, 7.755], [8.65, 6.502, 9.792], [9.795, 6.029, 12.127], [6.817, 6.023, 8.132], [4.044, 0.366, 12.134], [1.626, 7.183, 14.326], [7.667, 8.683, 12.759], [5.761, 0.159, 9.531], [9.848, 2.943, 7.931], [9.446, 10.3, 8.168], [2.478, 9.236, 13.205], [4.066, 5.213, 5.752], [1.562, 2.176, 11.296], [5.896, 3.523, 7.784], [5.955, 1.586, 5.859], [10.474, 4.151, 5.641], [6.244, 3.152, 6.238], [1.408, 8.662, 7.991], [2.59, 8.597, 5.751], [10.284, 9.016, 6.029], [8.441, 7.936, 7.528], [6.779, 3.776, 11.743], [9.487, 1.537, 10.356], [6.064, 0.06, 6.472], [7.864, 3.404, 6.052], [1.165, 8.214, 6.458], [2.559, 4.74, 5.304], [1.379, 4.453, 7.807], [7.338, 0.506, 9.646], [1.406, 2.494, 9.711], [1.242, 4.994, 6.256], [0.971, 6.608, 6.287], [2.596, 6.673, 9.411], [9.357, 1.989, 11.906], [8.897, 0.17, 9.67], [5.492, 9.273, 10.254], [6.842, 4.051, 10.138], [9.262, 3.897, 6.716], [3.867, 6.323, 8.545], [2.564, 9.053, 10.484], [5.434, 0.229, 7.972], [4.122, 8.143, 6.157], [10.225, 8.981, 13.36], [6.134, 4.733, 8.845], [9.126, 5.378, 7.358], [7.634, 10.082, 6.315], [3.843, 5.244, 7.351], [3.841, 2.532, 19.404], [5.562, 7.748, 22.879], [5.561, 10.471, 22.686], [0.396, 2.358, 19.47], [9.061, 7.747, 22.878], [7.313, 5.262, 24.64], [9.019, 4.058, 17.114], [5.79, 3.549, 19.551], [9.064, 10.471, 22.686], [0.311, 2.821, 24.69], [9.062, 3.969, 24.267], [9.17, 5.44, 20.517], [7.346, 2.297, 19.352], [3.811, 5.262, 24.641], [9.06, 2.497, 22.878], [3.833, 7.709, 19.193], [3.811, 8.07, 24.692], [7.311, 2.82, 24.696], [6.499, 10.38, 17.39], [7.313, 9.305, 20.14], [8.611, 3.87, 19.224], [9.063, 9.218, 24.269], [0.312, 8.07, 24.692], [0.312, 0.012, 24.643], [0.18, 9.182, 20.082], [1.999, 5.149, 20.487], [2.061, 3.623, 18.957], [2.351, 9.033, 18.59], [0.37, 6.459, 21.008], [7.223, 1.221, 21.087], [0.408, 1.05, 21.069], [0.31, 5.262, 24.641], [2.062, 3.968, 24.267], [9.055, 10.187, 20.619], [5.355, 6.349, 18.888], [8.285, 9.869, 16.84], [7.311, 0.011, 24.643], [3.906, 1.16, 20.971], [1.614, 1.583, 15.561], [9.063, 5.222, 22.683], [3.987, 2.69, 17.345], [2.062, 10.47, 22.686], [5.562, 5.222, 22.684], [5.562, 2.497, 22.88], [5.449, 0.564, 15.932], [5.562, 3.968, 24.267], [7.311, 6.633, 23.167], [8.912, 6.625, 18.923], [7.276, 6.021, 21.056], [3.86, 9.106, 20.684], [2.062, 2.496, 22.878], [9.101, 1.137, 19.269], [3.812, 2.821, 24.693], [3.811, 1.382, 23.169], [5.427, 5.248, 20.579], [7.312, 8.07, 24.694], [2.061, 5.222, 22.684], [2.062, 9.218, 24.268], [3.707, 4.004, 20.782], [5.668, 1.008, 18.983], [0.311, 6.632, 23.166], [5.562, 9.218, 24.269], [0.31, 1.382, 23.167], [2.061, 7.748, 22.876], [3.812, 0.012, 24.644], [2.11, 1.138, 19.07], [0.246, 3.974, 20.649], [2.001, 10.147, 20.428], [3.786, 6.507, 20.993], [7.311, 1.382, 23.169], [3.811, 6.633, 23.166], [5.569, 10.238, 20.606], [9.793, 0.903, 15.615], [6.705, 5.162, 12.543], [2.299, 6.368, 18.843], [3.658, 8.402, 15.442], [7.109, 7.083, 17.578], [7.414, 2.132, 17.299], [9.365, 3.367, 15.235], [9.701, 7.223, 15.31], [1.885, 3.696, 16.459], [0.096, 5.2, 17.127], [0.751, 9.253, 15.81], [0.339, 7.594, 17.902], [5.948, 7.47, 11.627], [8.725, 5.416, 14.044], [7.537, 5.172, 16.387], [10.45, 2.498, 17.506], [5.153, 9.058, 18.196], [5.716, 2.827, 15.906], [3.034, 10.368, 16.513]]}, "structure_after_r2SCAN": {"cell_angstrom": [10.5, 10.5, 30.0], "elements": "O Si Si O O O Si O O O O Si O Si Si O Si Si O O O Si Si O O O O O O O O O Si O O O Si Si O O O Si O O O O Si O Si O Si O O O O Si O O Si Si O O Si Si O O Si O Si O O O Hf O O Hf O O Hf O O O Hf Hf Hf O O Hf O O Hf O O Hf O O O Hf O O O O O O Hf Hf O O O O O O O O O O O Hf Hf O O O O O O Hf Hf O O Hf O O Hf Hf Hf O O O O Hf O Hf Hf Hf Ac O O O Pb O O O Ac O O Ac Ac Ac O O O Pb Ac", "tags": "1101111001111010111110111011011110010100000000110000011001111100100100001221221122211221221112221111111221112112122212211121221222112222211112211111111111111111111", "positions_angstrom": [[0.301, 2.695, 12.188], [1.727, 8.046, 9.492], [0.545, 3.571, 8.905], [9.004, 0.668, 12.791], [0.4, 7.441, 10.136], [8.211, 3.071, 12.123], [4.409, 1.798, 11.529], [4.433, 6.752, 5.318], [5.133, 9.379, 5.814], [9.211, 9.514, 10.76], [4.899, 5.578, 9.575], [10.04, 6.135, 10.563], [3.966, 6.954, 12.766], [8.955, 9.348, 6.954], [0.217, 7.957, 14.456], [5.259, 4.156, 5.374], [8.931, 9.513, 12.38], [2.97, 7.602, 13.821], [1.519, 0.56, 11.609], [4.874, 1.434, 10.042], [0.019, 4.684, 9.967], [8.358, 6.497, 8.208], [2.683, 9.954, 11.864], [5.614, 2.667, 12.187], [3.047, 2.7, 11.689], [4.256, 7.725, 7.755], [8.624, 6.484, 9.789], [9.79, 6.074, 12.102], [6.817, 6.023, 8.132], [4.039, 0.347, 12.166], [1.433, 6.989, 13.918], [7.574, 8.793, 12.73], [5.741, 0.128, 9.535], [9.848, 2.943, 7.931], [9.446, 10.3, 8.168], [2.587, 9.147, 13.247], [4.066, 5.213, 5.752], [1.569, 2.144, 11.294], [5.896, 3.523, 7.784], [5.955, 1.586, 5.859], [10.474, 4.151, 5.641], [6.244, 3.152, 6.238], [1.408, 8.662, 7.991], [2.59, 8.597, 5.751], [10.284, 9.016, 6.029], [8.441, 7.936, 7.528], [6.762, 3.737, 11.714], [9.5, 1.527, 10.316], [6.064, 0.06, 6.472], [7.864, 3.404, 6.052], [1.165, 8.214, 6.458], [2.559, 4.74, 5.304], [1.379, 4.453, 7.807], [7.318, 0.508, 9.655], [1.415, 2.492, 9.711], [1.242, 4.994, 6.256], [0.971, 6.608, 6.287], [2.588, 6.668, 9.392], [9.361, 1.971, 11.865], [8.878, 0.167, 9.657], [5.461, 9.234, 10.222], [6.832, 4.014, 10.113], [9.262, 3.897, 6.716], [3.867, 6.323, 8.545], [2.52, 9.039, 10.511], [5.434, 0.229, 7.972], [4.122, 8.143, 6.157], [10.172, 8.996, 13.298], [6.134, 4.733, 8.845], [9.126, 5.378, 7.358], [7.634, 10.082, 6.315], [3.843, 5.244, 7.351], [4.089, 2.058, 19.092], [5.784, 7.262, 22.56], [5.782, 9.985, 22.367], [0.619, 1.921, 19.17], [9.283, 7.262, 22.559], [7.535, 4.776, 24.322], [9.316, 3.904, 16.983], [6.064, 3.078, 19.249], [9.286, 9.985, 22.368], [0.533, 2.335, 24.372], [9.283, 3.483, 23.949], [9.405, 4.913, 20.232], [7.574, 1.769, 19.01], [4.032, 4.776, 24.322], [9.281, 2.011, 22.559], [4.019, 7.251, 18.917], [4.032, 7.584, 24.374], [7.533, 2.334, 24.377], [6.634, 9.952, 17.048], [7.562, 8.773, 19.973], [8.881, 3.288, 19.025], [9.285, 8.732, 23.95], [0.534, 7.584, 24.373], [0.534, -0.474, 24.324], [0.398, 8.718, 19.799], [2.25, 4.684, 20.166], [2.305, 3.18, 18.674], [2.584, 8.607, 18.312], [0.561, 5.987, 20.682], [7.493, 0.735, 20.761], [0.614, 0.594, 20.769], [0.532, 4.776, 24.322], [2.284, 3.482, 23.948], [9.278, 9.741, 20.303], [5.514, 5.865, 18.564], [8.387, 9.341, 16.615], [7.533, -0.475, 24.324], [4.086, 0.665, 20.659], [1.75, 1.251, 15.312], [9.285, 4.736, 22.364], [4.251, 2.234, 17.043], [2.284, 9.985, 22.367], [5.784, 4.736, 22.366], [5.784, 2.011, 22.561], [5.557, 0.032, 15.561], [5.784, 3.482, 23.949], [7.533, 6.147, 22.848], [9.176, 5.78, 18.408], [7.516, 5.567, 20.723], [4.04, 8.607, 20.452], [2.284, 2.01, 22.559], [9.369, 0.629, 18.878], [4.034, 2.335, 24.375], [4.033, 0.896, 22.85], [5.667, 4.774, 20.238], [7.534, 7.584, 24.376], [2.282, 4.736, 22.366], [2.284, 8.732, 23.95], [3.963, 3.533, 20.466], [5.836, 0.546, 18.72], [0.532, 6.146, 22.848], [5.784, 8.732, 23.95], [0.532, 0.896, 22.849], [2.283, 7.262, 22.557], [4.033, -0.474, 24.325], [2.301, 0.696, 18.741], [0.508, 3.504, 20.39], [2.232, 9.704, 20.112], [4.004, 6.024, 20.692], [7.532, 0.896, 22.85], [4.033, 6.147, 22.848], [5.773, 9.692, 20.248], [9.853, 0.634, 15.515], [6.691, 5.094, 12.543], [2.491, 5.913, 18.545], [3.532, 7.773, 15.314], [7.283, 6.659, 17.282], [7.53, 1.477, 16.992], [9.358, 3.016, 15.128], [9.576, 7.055, 15.116], [2.169, 3.363, 16.151], [0.385, 4.961, 16.496], [0.8, 8.921, 15.665], [0.54, 7.227, 17.609], [5.961, 7.406, 11.632], [8.819, 5.073, 13.956], [7.604, 4.701, 16.258], [10.657, 2.304, 17.264], [5.42, 8.631, 18.132], [5.965, 2.343, 15.576], [3.139, 9.998, 16.157]]}, "run_times": ["melt and quench of 2 cells with the learned potential PET-MAD, 64 runs (163 atoms): 2,033 to 6,212 s each on 4 vCPUs (AMD EPYC, Intel Xeon).", "r²SCAN relaxation, 128 runs (163 atoms): 341 to 1,994 s each on 16 vCPUs (AMD EPYC, Intel Xeon).", "HSE06 single point, 4 runs (163 atoms): 802 to 1,280 s each on 16 vCPUs (AMD EPYC, Intel Xeon)."]}